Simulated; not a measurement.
{"formula": "CaY2Te4", "space_group": "P2/m", "property": "lattice thermal conductivity", "of": {"temperature_K": 300}, "method": {"name": "the phonons' Boltzmann equation with three-phonon, four-phonon and isotope scattering, and wave-like tunnelling between branches, on forces from r²SCAN+rVV10", "program": "The DFT code, phono3py 4.13 and FourPhonon 1.3, with our own scripts for the force constants", "known_error": "In our test of r²SCAN near 300 K on 44 crystals that are bonded in three dimensions, it lay typically 13% above single crystals' measured values and 50% above polycrystals', and one in ten was off by a factor of 2."}, "notes": ["The crystal is taken as perfectly ordered, and any mixing of its elements on one kind of site, as in a solid solution, would usually lower the conductivity, and greatly if their masses differ widely.", "The conductivity is a mean over directions, for the perfect lattice as it is at 0 K, whether or not that survives to this temperature.", "The force constants were fitted to the forces in 206 randomly displaced supercells, with Born charges found by perturbation theory with r²SCAN.", "The strongest bonds set the cubic forces' share, which says little of a loosely held atom.", "The carriers' medians are weighted by the heat that each mode carries, and that of the free path needn't be the product of the other two. These medians follow whichever modes still carry the heat, so more scattering can raise them.", "The carriers' speed along a direction is only its part that way, and the figures that name no direction are of the mean.", "Branches are counted from the lowest at each wavevector.", "The phonons' mesh has 1,683 wavevectors, and a listed mode's share of the heat is that of all its equivalent wavevectors together. The modes nearest Γ also stand for the longer waves that the mesh misses, so their shares, and those of the lowest frequencies, depend on the mesh.", "Tunnelling between branches is in the conductivity, and is left out of the shares of the heat and of the medians.", "An element's sites are numbered in the order in which the structure lists them.", "Wavevectors q are in the reciprocal axes of the conventional cell.", "The values leave out spin–orbit coupling.", "The remaining notes are on the crystal's structure and ground state.", "Without spin–orbit coupling, a narrow gap in r²SCAN+rVV10 of a compound of Sb, Te, Hg or Tl can be too wide as well as too narrow.", "With spin–orbit coupling a gap in r²SCAN+rVV10 is usually too narrow, so it needn't be nearer the real one than the gap without."], "structure": {"cell": {"a": 7.498, "b": 4.386, "c": 7.654, "beta": 108.14}, "sites": [["Ca", "1a", 0, 0, 0], ["Y", "1f", 0, 0.5, 0.5], ["Y", "1g", 0.5, 0, 0.5], ["Te", "2m", 0.2474, 0, 0.7409], ["Te", "2n", 0.2597, 0.5, 0.2526]], "relaxed_in": "r²SCAN+rVV10", "starting_structure": "a calculated one from the Materials Project"}, "values": {"conductivity_W_per_m_K": 3.7, "conductivity_by_axis_W_per_m_K": {"a": 3.8, "b": 4.7, "c": 2.8}, "principal_conductivities_W_per_m_K": [2.3, 4.0, 4.7], "isotopically_pure_conductivity_W_per_m_K": 3.7, "conductivity_in_100_nm_grains_W_per_m_K": 2.6, "conductivity_by_axis_within_one_100_nm_grain_W_per_m_K": {"a": 2.7, "b": 3.4, "c": 1.9}, "frequency_below_which_heat_is_carried_in_100_nm_grains_cm-1": {"50%": 57, "90%": 127}, "percent_of_heat_by_the_lowest_three_branches_in_100_nm_grains": 54, "lattice_thermal_diffusivity_mm2_per_s": 3.1, "isochoric_heat_capacity_MJ_per_m3_K": 1.18, "heat_carriers": {"median_free_path_nm": 26, "median_speed_km_per_s": 1.6, "median_lifetime_ps": 18, "percent_of_heat_capacity_that_carries_half_the_heat": 3.9}, "heat_carriers_along_the_best_direction": {"median_speed_km_per_s": 1.2, "median_lifetime_ps": 18, "percent_of_heat_capacity_that_carries_half_the_heat": 2.7}, "heat_carriers_along_the_worst_direction": {"median_speed_km_per_s": 1.0, "median_lifetime_ps": 18, "percent_of_heat_capacity_that_carries_half_the_heat": 1.7}, "frequency_below_which_heat_is_carried_cm-1": {"50%": 46, "90%": 114}, "percent_of_heat_by_frequency_cm-1": {"0 to 20": 16, "20 to 40": 25, "40 to 60": 23, "60 to 80": 14, "80 to 100": 7, "100 to 120": 6, "120 to 140": 3, "140 to 160": 3, "over 160": 3}, "percent_of_heat_by_branch": {"1": 23, "2": 19, "3": 23, "4": 6, "5": 7, "6": 5, "7 to 21": 18}, "modes_that_carry_the_most_heat": [{"branch": 3, "at": "q = (1/11, 0, 0)", "equivalent_wavevectors": 2, "frequency_cm-1": 15, "speed_km_per_s": 3.7, "lifetime_ps": 190, "percent_of_heat": 2.5}, {"branch": 1, "at": "q = (0, 1/17, 1/9)", "equivalent_wavevectors": 4, "frequency_cm-1": 13, "speed_km_per_s": 1.9, "lifetime_ps": 240, "percent_of_heat": 1.6}, {"branch": 1, "at": "q = (1/11, 0, −1/9)", "equivalent_wavevectors": 2, "frequency_cm-1": 10, "speed_km_per_s": 1.9, "lifetime_ps": 380, "percent_of_heat": 1.5}, {"branch": 2, "at": "q = (1/11, 0, −1/9)", "equivalent_wavevectors": 2, "frequency_cm-1": 11, "speed_km_per_s": 1.9, "lifetime_ps": 310, "percent_of_heat": 1.2}, {"branch": 3, "at": "q = (0, 0, 1/9)", "equivalent_wavevectors": 2, "frequency_cm-1": 16, "speed_km_per_s": 3.1, "lifetime_ps": 92, "percent_of_heat": 1.0}, {"branch": 3, "at": "q = (0, 1/17, 0)", "equivalent_wavevectors": 2, "frequency_cm-1": 17, "speed_km_per_s": 3.8, "lifetime_ps": 67, "percent_of_heat": 1.0}, {"branch": 1, "at": "q = (0, 1/17, 0)", "equivalent_wavevectors": 2, "frequency_cm-1": 9, "speed_km_per_s": 1.9, "lifetime_ps": 250, "percent_of_heat": 0.9}, {"branch": 1, "at": "q = (1/11, 1/17, 0)", "equivalent_wavevectors": 4, "frequency_cm-1": 12, "speed_km_per_s": 1.9, "lifetime_ps": 120, "percent_of_heat": 0.8}], "heat_capacity_weighted_anharmonic_linewidth_percent_of_frequency": 1.2, "cubic_forces_at_classical_thermal_displacements_percent_of_harmonic": 19, "four_phonon_percent_of_heat_carrying_phonons_scattering": 7, "tunnelling_percent_of_conductivity": 2}, "ground_state": {"method": "r²SCAN+rVV10", "program": "dft", "energy_above_hull_meV_per_atom": 13, "magnetic_order": "none"}, "notes_on_the_results": {"notes": ["The direction of the lowest principal value lies 16° from the normal to a and b.", "The conductivity would be 9% higher without four-phonon scattering, and 1% lower in the relaxation-time approximation.", "Our own correction for the longest sound waves, which phono3py's mesh samples poorly, gives 7% of the conductivity.", "The grains' walls are taken to scatter every phonon. The conductivity in grains includes 0.09 W/(m K) of tunnelling, which was calculated again with the walls' scattering added to the modes' widths. The values by axis within one grain include tunnelling.", "By the fitted force constants, the lowest optical mode at Γ is 54 cm⁻¹, with 69% of its kinetic energy on Te (40% on Te1 and 30% on Te2) and 25% on Y (13% on Y2 and 12% on Y1); and the lowest mode of the waves that double the cell, at q = (1/2, 0, 1/2), is 30 cm⁻¹, with 65% of its kinetic energy on Te (49% on Te2 and 16% on Te1), 24% on Y (24% on Y2) and 12% on Ca. Under 40 cm⁻¹ the fit can be off by tens of cm⁻¹, and can hide a weak instability. A mode can be low because its atoms are heavy, so these shares needn't show which atom is held most loosely.", "A separate calculation of its harmonic spectrum, by frozen waves, found no imaginary mode at its own wavevectors."]}, "run_times": {"this_property": ["Drawing of randomly displaced supercells: 1 s on 4 vCPUs (Intel Xeon).", "r²SCAN+rVV10 single point, 97 runs: from 10 s (21 atoms, 2×2×2 k-mesh) to 2.5 min (21 atoms, 3×3×3 k-mesh) on 4 vCPUs, summing to 47 min.", "r²SCAN+rVV10 single point, 113 runs: from 6 s (28 atoms, 2×2×2 k-mesh) to 18 s (28 atoms, 16 k-points) on 16 vCPUs (AMD EPYC), summing to 21 min.", "r²SCAN DFPT permittivity and Born charges with their ground state (7 atoms, 96 k-points, 432-point k-mesh for the density and further k-points of its own for the field's response): 53 s on 16 vCPUs (AMD EPYC).", "phono3py and FourPhonon, phonon Boltzmann transport with three-phonon scattering and randomly sampled four-phonon processes, after a fit of force constants to given forces (7 atoms, 1,683 three-phonon q-points): 7.9 min on 16 vCPUs (AMD EPYC).", "Together these used 11 vCPU-hours."]}}